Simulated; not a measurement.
{"formula": "C10H8Br2CdCl2N2", "space_group": "P2_1/c", "property": "band gap", "method": {"name": "HSE06, without phonons or spin–orbit coupling, but for the values that name the coupling", "program": "dft", "known_error": "In our tests on ten ionic halides to which it gave 4 to 6 eV, HSE06 was 1.1 to 2.6 eV narrower than the measured band gap."}, "notes": ["HSE06's band edges were sought on its k-mesh, at points where the ground state's bands lie at or near their edges, and where its own levels pointed to a narrower gap. So a place that symmetry doesn't fix is usually taken from those bands, and is only rough.", "Coordinates of k are in the reciprocal axes of the conventional cell."], "values": {"band_gap_eV": 4.67, "gap_type": "indirect", "valence_top_at": "near k = (0.2, 0, 0)", "conduction_bottom_at": "zone-boundary point k = (0.5, 0, 0)", "least_direct_gap_eV": 4.71, "least_direct_gap_at": "zone-boundary point k = (0.5, 0, 0)", "band_gap_with_spin_orbit_eV": 4.66}, "structure": {"cell": {"a": 3.807, "b": 14.414, "c": 11.697, "beta": 89.98}, "sites": [["N", "4e", 0.0085, 0.159, 0.952], ["H", "4e", 0.0126, 0.0813, 0.3692], ["H", "4e", 0.2404, 0.6997, 0.2616], ["H", "4e", 0.2336, 0.6333, 0.7019], ["H", "4e", 0.2495, 0.1964, 0.1032], ["Cd", "2a", 0, 0, 0], ["C", "4e", 0.0108, 0.154, 0.3925], ["C", "4e", 0.1276, 0.7205, 0.1806], ["C", "4e", 0.1248, 0.687, 0.6479], ["C", "4e", 0.1416, 0.2222, 0.0236], ["C", "4e", 0.1442, 0.1842, 0.4964], ["Br", "4e", 0.324, 0.0992, 0.6046], ["Cl", "4e", 0.5009, 0.5311, 0.3461]], "relaxed_in": "r²SCAN+rVV10", "starting_structure": "a measured one from the Crystallography Open Database"}, "ground_state": {"method": "r²SCAN+rVV10", "program": "dft", "energy_above_hull_meV_per_atom": 303, "band_gap_eV": 3.78, "magnetic_order": "none"}, "notes_on_the_results": {"notes": ["The gap with spin–orbit coupling is HSE06's, less the 0.01 eV that the coupling takes from the gap in r²SCAN on this structure."]}, "run_times": {"this_property": ["HSE06 single point with band energies (50 atoms, 10 k-points, bands at 7 k-points): 51 s on 16 vCPUs (AMD EPYC).", "r²SCAN single point, 2 runs (50 atoms): 8 s (20 k-points) and 19 s (64 k-points) on 16 vCPUs (AMD EPYC).", "r²SCAN single point with band energies, 2 runs (50 atoms, 20 k-points): 18 s (bands at 35 k-points) and 28 s (bands at 86 k-points) on 16 vCPUs (AMD EPYC).", "r²SCAN+SOC single point with band energies (50 atoms, 20 k-points, with a search for the band edges over many further k-points): 56 s on 16 vCPUs (Intel Xeon).", "Together these used 48 vCPU-minutes.", "Of these, the runs added for a study of the band edges with spin–orbit coupling (methods run: r²SCAN, r²SCAN+SOC) used 34 vCPU-minutes.", "A calculation may also rest on runs that weren't added for it."]}}